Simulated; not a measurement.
{"formula": "CaZnGa", "space_group": "P6_3/mmc", "property": "plasma frequency and Fermi velocity", "method": {"name": "r²SCAN", "program": "The DFT code and BoltzTraP2 26.3.1", "known_error": "In our tests on 28 metals, its plasma frequencies missed the measured ones by 13% in the median and were mostly too high, most of all in the magnets Fe and FeSn, at 1.7 and 2.6 times the measured."}, "notes": ["BoltzTraP2 interpolated the bands from 5580 irreducible k-points. The sums over the Fermi surface are at 300 K, without spin–orbit coupling. The plasma frequency is Drude's, unscreened. All electrons are taken to have one mean free path λ, which isn't calculated. Correlations that make electrons heavier are left out."], "caution": "The crystal's structure or ground state is in some doubt; see the notes after the results.", "structure": {"cell": {"a": 4.452, "c": 7.403}, "sites": [["Ca", "2a", 0, 0, 0], ["Zn", "2c", "1/3", "2/3", 0.25], ["Ga", "2d", "1/3", "2/3", 0.75]], "relaxed_in": "r²SCAN", "starting_structure": "a calculated one from the Alexandria database"}, "values": {"plasma_frequency_eV": 5.5, "rms_fermi_velocity_1e5_m_per_s": 7.89, "resistivity_times_mean_free_path_1e-16_ohm_m2": 13.5, "lowest_plasma_frequency_eV": 4.51, "highest_plasma_frequency_eV": 7.07, "resistivity_times_mean_free_path_along_best_axis_1e-16_ohm_m2": 8.74, "resistivity_times_mean_free_path_along_worst_axis_1e-16_ohm_m2": 18.6}, "ground_state": {"method": "r²SCAN", "program": "dft", "energy_above_hull_meV_per_atom": 27, "magnetic_order": "none"}, "notes_on_the_results": {"notes": ["The plasma frequency is 4.51 eV in the ab plane and 7.07 along c, with a root mean square of 5.50. On their own k-mesh, these sums have 0.39 states per eV and atom at the Fermi level.", "The resistivity times λ is 18.6 × 10⁻¹⁶ Ω m² in the ab plane and 8.74 along c, with a harmonic mean of 13.5.", "The remaining notes are on the crystal's structure and ground state.", "The crystal lies 27 meV per atom above another structure of this formula, one from our own calculations in space group Imm2."]}, "run_times": {"this_property": ["r²SCAN single point with band energies, 2 runs (6 atoms, 486 k-points): 14 s (bands at 64 k-points) and 15 s (bands at 135 k-points) on 4 vCPUs (Intel Xeon).", "r²SCAN single point with band energies, 12 runs (6 atoms, 486 k-points): from 7 s (bands at 320 k-points) to 28 s (bands at 1,860 k-points) on 16 vCPUs, summing to 2.4 min.", "BoltzTraP2, band interpolation and Boltzmann transport, 5 runs (6 atoms, 6 bands): from 11 s (64 irreducible k-points) to 41 s (2,093 irreducible k-points) on 4 vCPUs (Intel Xeon), summing to 1.7 min.", "BoltzTraP2, band interpolation and Boltzmann transport (6 atoms, 6 bands, 5,580 irreducible k-points): 3.6 min on 32 vCPUs (AMD EPYC).", "Together these used 2.7 vCPU-hours."]}}